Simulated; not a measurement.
{"material": "AlN with Sr on 25% of the cation sites and Sn on 25% of the cation sites, stress-free", "series": ["AlN with 12 X on cation sites and 12 Sn on cation sites, in a cell of 48 formula units, stress-free: the element X changes", "AlN with 12 Sr on cation sites and 12 X on cation sites, in a cell of 48 formula units, stress-free: the element X changes", "AlN with n Sr on cation sites and n Sn on cation sites, in a cell of 48 formula units, stress-free: the number n changes"], "method": "Plane-wave PAW DFT in our DFT code, with static nuclei, in a neutral periodic cell of 48 formula units, Al24Sr12Sn12N48. Structures were searched with the learned potential PET-MAD, which also proposed the steps, and relaxed on r²SCAN+rVV10's forces at the k-point (¼, ¼, ¼). Values in r²SCAN, PBEsol and LDA are each relaxed again in that functional, on its own lattice, and HSE06's are single points on the r²SCAN+rVV10 structures. Energies, gaps and charges are taken on four k-points that include Γ, after a search for lower electronic states, which also tries spin in the main method, and in the others if the gap is narrow. A gap is between the last filled and the first empty level there, a defect's included. The smooth cutoff is centred at 570 eV, or 510 eV in HSE06. The cell's size and c/a are free, and it keeps its hexagonal shape. The cations are in one fixed quasi-random arrangement. Coordinations are Hoppe's effective ones, with their weighted bond lengths. The dopants' and vacancies' sites aren't searched again in the reversed state, so it can differ in energy. Uniform reversal is a climbing elastic band on which the columns of atoms along c are held in step. The atoms are otherwise free. A barrier is its top over the starting state. That top wasn't tested for a second unstable direction, so a lower way may lie beside it. The polarisation is half the charge that a reversal moves along c, by Berry phases. Those phases, and the images' and the reversed state's energies, are at (¼, ¼, ¼). The steepest slope is the field along c at which the band's own path would run downhill throughout. Nothing is relaxed in a field, so it only estimates the intrinsic coercive field. Real films switch by nuclei and moving walls, at lower fields. The free path holds no atoms, and its barrier depends on the cell's size. It was searched with PET-MAD, on which its way between the saddles rests. The other methods have only the saddle that is highest in the main one.", "known_errors": ["The checks against measurements give mean differences, for r²SCAN+rVV10 unless another method is named. Our marks were set beforehand. A value's is in brackets, and changes between compositions or stresses have to be within 50% of their size, with 80% going the right way.", "The polarisation, against the remanent one of AlScN, AlBN, AlYN, AlGdN, GaScN and ZnMgO films: 7% off on 15 values (mark 10%); the changes are 37% off; 6 of 6 go the right way. This met our marks.", "The steepest slope of a uniform reversal's energy against its polarisation, in stress-free cells, against alloy films' coercive fields: 4.0 times as large on 9 values (mark 50%). This missed our marks. In clamped AlScN it's 6 times. Films switch by nuclei and moving walls.", "That slope's relative changes, against those of coercive fields: the changes are 39% off; 12 of 14 go the right way. This met our marks.", "Barriers have no measured values. Other dopants weren't checked, nor the effects of vacancies.", "VASP's r²SCAN+rVV10 differs by 1% on 6 barriers (of 228 meV per formula unit on average).", "In undoped crystals, on 24 barriers (of 409 meV per formula unit on average), the differences from the RPA are 3% for r²SCAN+rVV10, 4% for r²SCAN, 8% for PBEsol, 4% for LDA and 2% for HSE06.", "The free path is searched twice, the second time harder, and the lower sound one is kept. ", "Our DFT code warns that the Berry phases' mesh is coarse, but 2×2×4 k-points changed 7 polarisations by 0.2% at most.", "Another quasi-random arrangement of the dopants changed 12 uniform barriers by 4% on average, and 19 meV per formula unit at most."], "doubts": ["Some of these results are doubtful; see the notes after them."], "starting_state": {"r²SCAN+rVV10": {"a_A": 3.433, "c_A": 5.394, "c_over_a": 1.571, "mean_u": 0.3872, "least_and_most_buckling_of_a_column_A": [0.08, 0.93], "volume_per_cation_site_A3": 27.52, "by_element": {"Al": {"coordination": 3.8, "bond_A": 1.914, "bader_charge_e": 2.48}, "Sr": {"coordination": 4.2, "bond_A": 2.454, "bader_charge_e": 1.44}, "Sn": {"coordination": 3.9, "bond_A": 2.075, "bader_charge_e": 1.94}, "N": {"coordination": 3.0, "bond_A": 1.968, "bader_charge_e": -2.08}}}, "gap_eV": {"r²SCAN+rVV10": 0.31, "HSE06": 1.02}}, "uniform_reversal": {"by the layered hexagonal structure": {"motion": "Each buckled layer flattens, and buckles the other way.", "barrier_meV_per_formula_unit": {"r²SCAN+rVV10": 278.0, "PBEsol": 240.0, "LDA": 239.2, "HSE06": 284.4}, "polarisation_uC_per_cm2": {"r²SCAN+rVV10": 105.9}, "no_polarisation": {"PBEsol": "The gap falls under 0.15 eV on this route.", "LDA": "The gap falls under 0.15 eV on this route."}, "steepest_slope_as_a_field_there_and_back_MV_per_cm": {"r²SCAN+rVV10": [38.0, 32.4]}, "reversed_state's_energy_meV_per_formula_unit": {"r²SCAN+rVV10": -7.4, "PBEsol": -5.7, "LDA": -8.1}, "r²SCAN+rVV10": {"anions'_mean_travel_against_the_cations_A": 1.211, "effective_charge_of_an_anion_over_that_travel_e": -3.0, "images": {"charge_switched_uC_per_cm2": [0.0, 2.1, 6.6, 14.8, 27.1, 45.0, 68.9, 97.7, 129.0, 156.1, 175.9, 189.6, 198.8, 205.2, 209.5, 211.7], "energy_meV_per_formula_unit": [0.0, 7.2, 33.6, 87.3, 154.6, 217.8, 261.6, 277.8, 258.5, 209.6, 153.0, 99.5, 51.7, 15.4, -3.1, -7.4], "largest_force_left_eV_per_A": 0.07}}, "top": {"r²SCAN+rVV10": {"a_A": 3.663, "c_A": 4.575, "c_over_a": 1.249, "mean_u": 0.4914, "least_and_most_buckling_of_a_column_A": [-0.06, 0.12], "volume_per_cation_site_A3": 26.58, "by_element": {"Al": {"coordination": 3.9, "bond_A": 1.956, "bader_charge_e": 2.47}, "Sr": {"coordination": 4.6, "bond_A": 2.462, "bader_charge_e": 1.42}, "Sn": {"coordination": 4.4, "bond_A": 2.124, "bader_charge_e": 2.02}, "N": {"coordination": 3.3, "bond_A": 2.019, "bader_charge_e": -2.1}}}, "gap_eV": {"r²SCAN+rVV10": 0.75, "HSE06": 1.32}}}}, "lowest_free_path_found": {"search": "PET-MAD relaxed 10 paths, towards 1 reversed state. The one that was kept, by its r²SCAN+rVV10 top, began as the route by the layered hexagonal structure, taken by single columns. It has 16 high summits in PET-MAD, of which r²SCAN+rVV10 refined 2.", "barrier_meV_per_formula_unit": {"r²SCAN+rVV10": 40.7, "r²SCAN": 39.2, "PBEsol": 42.5, "LDA": 43.1, "HSE06": 38.7}, "PET-MAD": {"deepest_well_on_the_way_under_both_polar_states_meV_per_formula_unit": 2}, "r²SCAN+rVV10": {"barrier_eV_per_cell": 1.95, "barrier_over_the_lowest_uniform_one": 0.15, "columns_at_the_top": {"under a fifth of the way": 11, "on their way": 2, "over four fifths of the way": 11}}, "top": {"r²SCAN+rVV10": {"a_A": 3.419, "c_A": 5.48, "c_over_a": 1.603, "mean_u": 0.4828, "least_and_most_buckling_of_a_column_A": [-0.88, 1.0], "volume_per_cation_site_A3": 27.74, "by_element": {"Al": {"coordination": 3.8, "bond_A": 1.913, "bader_charge_e": 2.48}, "Sr": {"coordination": 4.3, "bond_A": 2.493, "bader_charge_e": 1.44}, "Sn": {"coordination": 4.0, "bond_A": 2.072, "bader_charge_e": 1.97}, "N": {"coordination": 3.0, "bond_A": 1.961, "bader_charge_e": -2.09}}}, "gap_eV": {"r²SCAN+rVV10": 0.67, "HSE06": 1.38}}}, "changes": {"from": "AlN, stress-free", "the barrier to uniform reversal by the layered hexagonal structure, in meV per formula unit": {"r²SCAN+rVV10": 51.8, "PBEsol": 45.5, "LDA": 45.1, "HSE06": 60.8, "methods_agree_on_the_sign": "yes among these, but there is no value in r²SCAN"}, "the barrier on the lowest free path found, in meV per formula unit": {"r²SCAN+rVV10": -54.3, "r²SCAN": -52.2, "PBEsol": -50.0, "LDA": -52.9, "HSE06": -53.3, "methods_agree_on_the_sign": "yes"}, "the polarisation that reverses by the layered hexagonal structure, in μC/cm²": {"r²SCAN+rVV10": -29.1}}, "r²SCAN+rVV10_structure_at_the_top_by_the_layered_hexagonal_structure": {"cell_A": [[10.989, 0.0, 0.0], [0.0, 12.689, 0.0], [0.0, 0.0, 9.15]], "fractional_positions": {"Al": "0.9962 0.9988 0.9815; 0.1397 0.2371 0.9316; 0.9868 0.9858 0.4641; 0.1144 0.2444 0.5095; 0.9728 0.1610 0.7143; 0.1250 0.3993 0.7132; 0.9881 0.6499 0.2511; 0.9818 0.4888 0.4805; 0.9875 0.6502 0.6995; 0.3668 0.2058 0.2263; 0.5170 0.4332 0.2333; 0.5288 0.2840 0.4815; 0.5395 0.9491 0.2281; 0.5242 0.9192 0.7307; 0.8278 0.2570 0.9443; 0.6854 0.9719 0.4703; 0.8274 0.2581 0.4942; 0.6726 0.1781 0.7003; 0.8262 0.4201 0.7135; 0.6735 0.5042 0.9533; 0.8418 0.9081 0.2340; 0.6774 0.5074 0.4973; 0.8340 0.7424 0.4804; 0.6828 0.6716 0.7226", "Sr": "0.9861 0.1590 0.2211; 0.1463 0.3680 0.2177; 0.1908 0.9437 0.2278; 0.1785 0.9288 0.7220; 0.3475 0.0311 0.9858; 0.3596 0.0334 0.4605; 0.3458 0.1936 0.7137; 0.4983 0.4483 0.7239; 0.3100 0.4661 0.9856; 0.3241 0.6529 0.7167; 0.6769 0.0136 0.9748; 0.8435 0.7458 0.9740", "Sn": "0.9843 0.4896 0.9643; 0.1523 0.7510 0.9785; 0.1451 0.7547 0.4749; 0.5197 0.2790 0.9608; 0.4988 0.7444 0.9874; 0.3234 0.6447 0.2409; 0.3170 0.4201 0.4752; 0.5095 0.7524 0.4674; 0.6495 0.1692 0.2419; 0.8161 0.4139 0.2317; 0.6787 0.6607 0.2282; 0.8407 0.9139 0.7196", "N": "0.9815 0.9787 0.2427; 0.2007 0.1744 0.2184; 0.9680 0.1728 0.4913; 0.1127 0.3909 0.4806; 0.9797 0.0145 0.6865; 0.1265 0.2401 0.7118; 0.9856 0.1564 0.9422; 0.1144 0.3817 0.9361; 0.9712 0.5029 0.2255; 0.1437 0.7146 0.2340; 0.9810 0.6463 0.4728; 0.1393 0.9138 0.4677; 0.9809 0.4945 0.7102; 0.1280 0.7317 0.7122; 0.0171 0.6433 0.9665; 0.1384 0.9128 0.9765; 0.4623 0.0787 0.2286; 0.5161 0.2867 0.2223; 0.3534 0.2544 0.4514; 0.5298 0.4337 0.4572; 0.3917 0.0002 0.7298; 0.5424 0.2682 0.7127; 0.3311 0.2394 0.9846; 0.5279 0.4399 0.9932; 0.3408 0.4797 0.2485; 0.5030 0.7117 0.2320; 0.3293 0.6980 0.4554; 0.5355 0.9056 0.4225; 0.2794 0.4625 0.6856; 0.5396 0.7660 0.7220; 0.3243 0.6739 0.9950; 0.5093 0.8986 0.0254; 0.7033 0.9990 0.2504; 0.8078 0.2603 0.2074; 0.6702 0.1940 0.4770; 0.8243 0.4168 0.4833; 0.6707 0.0019 0.6801; 0.8281 0.2595 0.7214; 0.6763 0.1937 0.9562; 0.8167 0.4162 0.9550; 0.6688 0.5042 0.2268; 0.8424 0.7467 0.2480; 0.6784 0.6619 0.4744; 0.8353 0.8953 0.4786; 0.6984 0.5223 0.7158; 0.8381 0.7374 0.6983; 0.6546 0.6519 0.9640; 0.8580 0.9249 0.9645"}}, "notes_on_the_results": {"doubts": ["In r²SCAN, the reversed state of the route by the layered hexagonal structure had 1 of its 24 columns turn back. It ended with a mean buckling of 0.58 Å the reversed way, 1 column flat, and its atoms 0.32 Å rms sideways from their sites."]}, "run_times": ["one route's r²SCAN+rVV10 relaxations and elastic bands in our DFT code, with starts and steps from PET-MAD (96 atoms): 2,380 s on 8 vCPUs (AMD EPYC 9755).", "a search for paths with PET-MAD, and its r²SCAN+rVV10 saddles in our DFT code, 2 runs (96 atoms): 2,827 to 5,842 s each on 16 vCPUs (AMD EPYC 9755, Intel Xeon 6975P-C).", "r²SCAN+rVV10 single points in our DFT code, with a search for lower electronic states and Bader charges (96 atoms): 1,183 s on 8 vCPUs (AMD EPYC 9755).", "the phases, bands and saddle relaxed again in r²SCAN, in our DFT code, with steps from PET-MAD (96 atoms): 438 s on 8 vCPUs (AMD EPYC 9755).", "r²SCAN single points in our DFT code, with a search for lower electronic states (96 atoms): 545 s on 8 vCPUs (AMD EPYC 9755).", "the phases, bands and saddle relaxed again in PBEsol, in our DFT code, with steps from PET-MAD (96 atoms): 494 s on 8 vCPUs (AMD EPYC 9755).", "PBEsol single points in our DFT code, with a search for lower electronic states (96 atoms): 669 s on 8 vCPUs (AMD EPYC 9755).", "the phases, bands and saddle relaxed again in LDA, in our DFT code, with steps from PET-MAD (96 atoms): 576 s on 8 vCPUs (AMD EPYC 9755).", "LDA single points in our DFT code, with a search for lower electronic states (96 atoms): 541 s on 8 vCPUs (AMD EPYC 9755).", "HSE06 single points in our DFT code, with a search for lower electronic states (96 atoms): 95 s on one H100.", "r²SCAN+rVV10 single points in our DFT code, with a search for lower electronic states and Berry phases (96 atoms): 281 s on 8 vCPUs (AMD EPYC 9755).", "PBEsol single points in our DFT code, with a search for lower electronic states and Berry phases (96 atoms): 204 s on 8 vCPUs (AMD EPYC 9755).", "LDA single points in our DFT code, with a search for lower electronic states and Berry phases (96 atoms): 162 s on 8 vCPUs (AMD EPYC 9755)."]}